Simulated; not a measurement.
{"formula": "Sr2FeScAsO3", "space_group": "P4/nmm", "property": "magnetocrystalline anisotropy and orbital moments", "method": {"name": "r²SCAN with spin–orbit coupling, by second variation with a local stand-in for r²SCAN's exchange–correlation kernel in the spins' response", "program": "dft", "known_error": "On insulators with first-row d³ or high-spin d⁵ ions in our tests, it missed the measured anisotropy by up to 0.35 meV per magnetic atom."}, "notes": ["These values belong to the calculated collinear order, which may well not be the real one, and another order would have others.", "The finest k-mesh has 288 points, with 278 empty bands and a smearing of 0.05 eV.", "In the calculated order, spins are opposed in half of the Fe–Fe pairs at 2.87 Å and in all at 4.06 Å. The real crystal's pattern can be another.", "The remaining notes are on the crystal's structure and ground state.", "In square sheets of Fe in tetrahedra, r²SCAN gives moments that are too large, and often a gap. Real crystals with such sheets are mostly metals, with smaller moments or, as in FeSe and LiFeAs, no magnetic order.", "r²SCAN can choose the wrong magnetic order, or give one to a crystal that really has none."], "caution": "Some of these results are doubtful; see the notes after them.", "structure": {"origin_choice": 2, "cell": {"a": 4.063, "c": 15.862}, "sites": [["Sr", "2c", 0.25, 0.25, 0.191], ["Sr", "2c", 0.25, 0.25, 0.4147], ["Fe", "2a", 0.75, 0.25, 0], ["Sc", "2c", 0.25, 0.25, 0.6907], ["As", "2c", 0.25, 0.25, 0.9126], ["O", "2c", 0.25, 0.25, 0.5661], ["O", "4f", 0.75, 0.25, 0.2889]], "relaxed_in": "r²SCAN", "starting_structure": "a calculated one from the Materials Project"}, "values": {"anisotropy_constant_MJ_per_m3": null}, "ground_state": {"method": "r²SCAN", "program": "dft", "energy_above_hull_meV_per_atom": 0, "magnetic_order": "antiferromagnetic"}, "notes_on_the_results": {"notes": ["None of the figures below is given as a value, since r²SCAN gives its sheets of Fe a gap and moments that are probably false, and with those it orders FeTe at ten times its measured temperature.", "Spin–orbit coupling is added to the collinear state by second variation. In r²SCAN the spin moments within atomic spheres are Fe ±2.94 μB. Without spin–orbit coupling, and on a rough k-mesh, the gap is about 0.6 eV.", "The easiest direction comes out as [1 −1 0]. Spins along [110] cost 0.079 meV per magnetic atom more, and along c, the hardest, 0.088. The barrier between the first two is K = 0.096 MJ/m³. In our tests on insulators semilocal functionals have missed by as much as this K, so which direction is easiest is in some doubt. The order has less symmetry than the crystal, and these directions are for one of its domains.", "In meV per magnetic atom, the energy along [110] less that along [1 −1 0] is made of −0.056 from spin–orbit coupling in second variation and +0.135 from the dipolar fields of every atom's moment, an anion's too (without a sample's shape). Half the change in each element's spin–orbit energy is Sr +0.000, Fe −0.110, Sc +0.000, As +0.055, O +0.000. That splits what two elements cause together equally between them, and would add up to the first part if second order were exact.", "Orbital moments within atomic spheres, in second variation, with the spins along [1 −1 0] and then along [110], and positive where parallel to the atom's spin: Fe 0.061 and 0.064 μB.", "The remaining notes are on the crystal's structure and ground state.", "In its magnetic order, a distortion strains the crystal by up to 0.5%, which is averaged out in the structure that is given."]}, "run_times": {"this_property": ["r²SCAN single point with force-theorem magnetic anisotropy, 2 runs (32 atoms, 36 k-points, spin-polarised): 1.9 min and 22 min (288-point k-mesh for the non-self-consistent bands) on 16 vCPUs (AMD EPYC).", "pymatgen, Ewald sums of magnetic dipoles: 1 s on 4 vCPUs (AMD EPYC).", "Together these used 6.3 vCPU-hours."]}}